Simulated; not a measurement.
{"formula": "EuScGe2O7", "space_group": "C2", "property": "magnetic ordering temperature, exchange couplings and magnons", "method": {"name": "r²SCAN+U (U = 5.4 eV on Eu) linear response, with a classical Monte Carlo", "program": "The DFT code and UppASD 6.0.2", "known_error": "Our tests had too few crystals with such spins to give its error."}, "notes": ["These values belong to the calculated collinear order, which may well not be the real one, and another order would have others.", "The spins are turned slightly, with all the electrons free to relax, and the energy is mapped on E = −Σ J e·e over pairs of unit vectors, so a positive J favours parallel spins.", "The response is on a k-mesh of 150 points, with 122 empty bands and a smearing of 0.05 eV.", "The remaining notes are on the crystal's structure and ground state.", "r²SCAN puts Eu's filled 4f levels too high, which narrows the gap of a compound of divalent Eu or closes it, and its volume can be 5% too small. It also binds trivalent Eu too weakly, by about 0.6 eV for each Eu atom beyond its usual error, in our test against measurement.", "Beside the open 4f shell of trivalent Ce, Eu or Yb, the gap in r²SCAN usually opens at the 4f levels, and was 4 to 8 times too narrow in our tests on five oxides.", "r²SCAN can choose the wrong magnetic order, or give one to a crystal that really has none."], "caution": "Some of these results are doubtful; see the notes after them.", "values": {"curie_temperature_K": null}, "structure": {"cell": {"a": 6.917, "b": 8.91, "c": 4.858, "beta": 101.21}, "sites": [["Eu", "2a", 0, 0, 0], ["Sc", "2a", 0, 0.6069, 0], ["Ge", "4c", 0.2245, 0.2898, 0.4151], ["O", "2b", 0, 0.2263, 0.5], ["O", "4c", 0.1066, 0.7961, 0.2686], ["O", "4c", 0.2069, 0.456, 0.2216], ["O", "4c", 0.2342, 0.6377, 0.7939]], "relaxed_in": "r²SCAN", "starting_structure": "a calculated one from the Alexandria database"}, "ground_state": {"method": "r²SCAN", "program": "dft", "energy_above_hull_meV_per_atom": 13, "magnetic_order": "ferromagnetic", "kind_of_order_is_decided_in_this_method": false}, "notes_on_the_results": {"notes": ["In this calculation it is an insulator. Its spins are Eu 6.00 μB, with what they induce around them.", "No coupling reaches 0.01 meV, so its spins are as good as free, and there are no values.", "In our tests this response put near neighbours' couplings up to about 4 meV too far in favour of the order that it started from. With couplings as weak as these, that can decide whether the order is stable, and raise its temperature and its magnons' energies and speeds.", "The remaining notes are on the crystal's structure and ground state.", "Its Eu has a moment of about 6 μB, which marks it as trivalent, or nearly so. The real trivalent ion has no moment in its ground state, since its orbital moment, which is left out here, cancels its spin. r²SCAN also puts its one empty majority-spin 4f level at or just above the Fermi level, which closes any real gap or makes it far too narrow.", "The magnetic order is undecided, since the lowest states are too close to rank with confidence.", "The gap depends on the order: in r²SCAN and on the same k-points, another state, with opposed spins and no net moment, has a gap that is 0.07 eV wider."]}, "run_times": {"this_property": ["r²SCAN+U single point (11 atoms, 120 k-points, spin-polarised, light settings): 31 s on 4 vCPUs (Intel Xeon).", "r²SCAN+U single point with exchange couplings (11 atoms, 150 k-points, spin-polarised): 3.0 min on 16 vCPUs (Intel Xeon).", "Together these used 50 vCPU-minutes."]}}